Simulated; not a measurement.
{"formula": "CaAg2F4", "space_group": "Cmmm", "property": "band gap", "method": {"name": "HSE06, without phonons or spin–orbit coupling, but for the values that name the coupling", "program": "dft", "known_error": "In our tests on 80 compounds of Cu or Ag, HSE06 missed the measured gap by 0.35 eV on average, and was usually too narrow."}, "notes": ["Coordinates of k are in the reciprocal axes of the conventional cell."], "structure": {"cell": {"a": 6.664, "b": 10.002, "c": 3.592}, "sites": [["Ag", "4e", 0.25, 0.25, 0], ["Ca", "2c", 0.5, 0, 0.5], ["F", "4g", 0.293, 0, 0], ["F", "4j", 0, 0.2762, 0.5]], "relaxed_in": "r²SCAN", "starting_structure": "a calculated one from the Alexandria database"}, "values": {"band_gap_eV": 2.87, "gap_type": "indirect, but nearly direct", "valence_top_at": "zone-boundary point k = (0, 1, 0)", "conduction_bottom_at": "Γ", "least_direct_gap_eV": 2.88, "least_direct_gap_at": "Γ", "band_gap_with_spin_orbit_eV": 2.83}, "ground_state": {"method": "r²SCAN", "program": "dft", "energy_above_hull_meV_per_atom": 128, "band_gap_eV": 1.44, "magnetic_order": "none"}, "notes_on_the_results": {"notes": ["The gap with spin–orbit coupling is HSE06's, less the 0.04 eV that the coupling takes from the gap in r²SCAN on this structure."]}, "run_times": {"this_property": ["HSE06 single point with band energies (7 atoms, 128 k-points, bands at 1 k-point): 12 s on 16 vCPUs (AMD EPYC).", "r²SCAN+SOC single point with band energies (7 atoms, 80 k-points, with a search for the band edges over many further k-points): 8 s on 16 vCPUs (AMD EPYC).", "Together these used 5.3 vCPU-minutes.", "Of these, the runs added for a study of the band edges with spin–orbit coupling (methods run: r²SCAN+SOC) used 2.1 vCPU-minutes.", "A calculation may also rest on runs that weren't added for it."]}}